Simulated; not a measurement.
{"formula": "YAg2SnS4", "space_group": "P2/m", "property": "relaxed structure and formation energy", "method": {"name": "r²SCAN", "program": "dft", "known_error": "On compounds other than oxides and halides in our tests, it missed measured formation enthalpies by 0.06 eV per atom and volumes by 1.6% on average. Its competing phases and elements may have used any of our builds. Put on one zero, their energies agreed within 0.13 meV per atom in nine of ten, but about one magnetic run in fifty ended in another state."}, "notes": ["A learned potential took the relaxation's first steps, and DFT finished it. No distortion of lower symmetry was looked for, except any that an order of spins or orbitals brings, so the crystal may be unstable against one.", "The values with spin–orbit coupling rest on a further run, with no atom moved. All the others leave it out.", "The hull is built from a list of measured and predicted phases of these elements, in the same method. Most of those were relaxed by a learned potential and then loosely by DFT, which in a few left the potential's cell as it was.", "In our tests the cohesive energies of 22 transition metals missed by 0.4 eV per atom on average, and a compound carries its elements' errors in proportion.", "The states at the Fermi level are averaged over about 0.1 eV.", "A label such as Ag1 counts that element's sites, in the structure's order.", "The formation energy is relative to fcc Ag, hcp Y (ferromagnetic in r²SCAN, unlike the real metal; the moments lower that metal by about 40 meV per Y atom), grey Sn and orthorhombic S₈.", "Our list of phases has no other structure of this formula, so none was compared."], "structure": {"cell": {"a": 6.617, "b": 3.937, "c": 6.882, "beta": 110.5}, "sites": [["Ag", "1a", 0, 0, 0], ["Ag", "1f", 0, 0.5, 0.5], ["Y", "1e", 0.5, 0.5, 0], ["Sn", "1g", 0.5, 0, 0.5], ["S", "2m", 0.2586, 0, 0.7484], ["S", "2n", 0.252, 0.5, 0.2495]], "relaxed_in": "r²SCAN", "before_relaxation": {"source": "a calculated one from the Alexandria database", "space_group": "P2/m", "cell": {"a": 6.627, "b": 3.963, "c": 6.92, "beta": 110.43}, "sites": [["Ag", "1a", 0, 0, 0], ["Ag", "1f", 0, 0.5, 0.5], ["Y", "1e", 0.5, 0.5, 0], ["Sn", "1g", 0.5, 0, 0.5], ["S", "2m", 0.2579, 0, 0.7496], ["S", "2n", 0.2501, 0.5, 0.2486]]}}, "values": {"formation_energy_eV_per_atom": -0.922, "energy_above_hull_meV_per_atom": 45, "cohesive_energy_eV_per_atom": 4.04, "band_gap_eV": 0.0, "states_at_fermi_level_per_eV_per_atom": 0.16, "unenhanced_sommerfeld_coefficient_mJ_per_K2_per_mol_of_atoms": 0.38, "density_g_per_cm3": 5.45, "volume_Å3_per_atom": 20.99, "magnetic_order": "none", "formation_energy_with_spin_orbit_eV_per_atom": -0.918, "band_gap_with_spin_orbit_eV": 0.0, "states_at_fermi_level_with_spin_orbit_per_eV_per_atom": 0.16, "dimensions_of_bonding": 3, "is_polar": false, "nearest_neighbours_Å": {"Sn–S": 2.72, "Y–S": 2.74, "Ag–S": 2.76}, "neighbours": {"Ag1": "6 S (4 at 2.76 and 2 at 2.83 Å) [AgS₆ octahedron]", "Ag2": "6 S (4 at 2.77 and 2 at 2.79 Å) [AgS₆ octahedron]", "Y": "6 S (4 at 2.74 and 2 at 2.76 Å) [YS₆ octahedron]", "Sn": "6 S (2 at 2.72 and 4 at 2.75 Å) [SnS₆ octahedron]", "S1": "1 Sn at 2.72 Å, 2 Y at 2.74 Å and 3 Ag (2 at 2.77 and 1 at 2.83 Å)", "S2": "2 Sn at 2.75 Å, 3 Ag (2 at 2.76 and 1 at 2.79 Å) and 1 Y at 2.76 Å"}, "shortest_distances_of_other_pairs_Å": {"Ag–Y": 3.85, "Ag–Sn": 3.85, "Ag–Ag": 3.94, "Y–Y": 3.94, "Sn–Sn": 3.94, "Y–Sn": 3.96}, "lowest_mixture_of_other_formulas": [{"formula": "YAgS2", "space_group": "Pnma", "share_of_atoms": 0.5, "formation_energy_eV_per_atom": -1.566, "structure_is_by_analogy": true}, {"formula": "SnS2", "space_group": "P-3m1", "share_of_atoms": 0.375, "formation_energy_eV_per_atom": -0.492, "structure_is_from": "the Materials Project"}, {"formula": "Ag", "share_of_atoms": 0.125}], "energy_above_that_mixture_meV_per_atom": 45}, "notes_on_the_results": {"notes": ["Through its 6 S, Ag1 shares edges with 6 Ag, 4 Y and 2 Sn, and corners with 6 Sn. Through its 6 S, Ag2 shares edges with 6 Ag, 2 Y and 4 Sn, and corners with 6 Y. Through its 6 S, Y shares edges with 6 Ag, 2 Y and 4 Sn, and corners with 6 Ag. Through its 6 S, Sn shares edges with 6 Ag, 4 Y and 2 Sn, and corners with 6 Ag.", "No lower state came from starting with parallel spins."]}, "run_times": {"relaxation_and_ground_state": ["The learned potential PET-MAD, first guess at the structure, which DFT may not use (8 atoms): 15 s on 4 vCPUs (AMD EPYC).", "r²SCAN single point, 4 runs (8 atoms): from 11 s (54 k-points, spin-polarised) to 22 s (200 k-points, spin-polarised, light settings) on 4 vCPUs (AMD EPYC), summing to 62 s.", "r²SCAN single point (8 atoms, 560 k-points): 7 s on 16 vCPUs (AMD EPYC).", "r²SCAN relaxation, 2 runs (8 atoms, 5 steps): 9 s (240 k-points) and 18 s (560 k-points) on 16 vCPUs (AMD EPYC).", "r²SCAN single point with band energies (8 atoms, 250 k-points, bands at 381 k-points): 15 s on 16 vCPUs (AMD EPYC).", "r²SCAN single point with density of states (8 atoms, 120 k-points, 960-point k-mesh for the density of states): 9 s on 16 vCPUs (AMD EPYC).", "r²SCAN+SOC single point with density of states (8 atoms, 120 k-points, 960-point k-mesh for the density of states): 30 s on 16 vCPUs (AMD EPYC).", "Together these used 29 vCPU-minutes."]}}